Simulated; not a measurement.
{"formula": "MgNi2SbO6", "space_group": "R3", "property": "relaxed structure and formation energy", "method": {"name": "r²SCAN+U (U = 2.4 eV on Ni)", "program": "dft", "known_error": "On oxides and halides with a U in our tests, it missed measured formation enthalpies by 0.03 eV per atom and volumes by 1% on average. Its competing phases and elements may have used one too. Put on one zero, their energies agreed within 0.13 meV per atom in nine of ten, but about one magnetic run in fifty ended in another state."}, "notes": ["A learned potential took the relaxation's first steps, and DFT finished it. No distortion of lower symmetry was looked for, except any that an order of spins or orbitals brings, so the crystal may be unstable against one.", "The values with spin–orbit coupling rest on a further run, with no atom moved and the spins started along c. All the others leave it out.", "The hull is built from a list of measured and predicted phases of these elements, in the same method. Most of those were relaxed by a learned potential and then loosely by DFT, which in a few left the potential's cell as it was.", "The energies of the metals with a U, and of O₂, F₂ and Cl₂, each have a shift that is fitted to measured formation enthalpies.", "The states at the Fermi level are averaged over about 0.1 eV.", "A label such as Ni1 counts that element's sites, in the structure's order.", "The formation energy is relative to hcp Mg, Ni's fitted energy, rhombohedral Sb and O₂'s fitted energy.", "Our list of phases has no other structure of this formula, so none was compared.", "r²SCAN+U can choose the wrong magnetic order, or give one to a crystal that really has none."], "caution": "Some of these results are doubtful; see the notes after them.", "values": {"formation_energy_eV_per_atom": -1.702, "energy_above_hull_meV_per_atom": 31, "band_gap_eV": 0.0, "states_at_fermi_level_per_eV_per_atom": 0.21, "unenhanced_sommerfeld_coefficient_mJ_per_K2_per_mol_of_atoms": 0.5, "density_g_per_cm3": 5.79, "volume_Å3_per_atom": 10.31, "magnetic_order": "ferromagnetic", "kind_of_order_is_decided_in_this_method": false, "net_moment_μB_per_formula_unit": 3.0, "formation_energy_with_spin_orbit_eV_per_atom": -1.698, "band_gap_with_spin_orbit_eV": 0.0, "states_at_fermi_level_with_spin_orbit_per_eV_per_atom": 0.21, "dimensions_of_bonding": 3, "is_polar": true, "nearest_neighbours_Å": {"Sb–O": 1.97, "Ni–O": 1.98, "Mg–O": 2.03}, "neighbours": {"Mg": "6 O (3 at 2.03 and 3 at 2.16 Å) [MgO₆ octahedron, angles 77 to 103°]", "Ni1": "6 O (3 at 1.98 and 3 at 2.03 Å) [NiO₆ octahedron, angles 84 to 99°]", "Ni2": "6 O (3 at 2.01 and 3 at 2.08 Å) [NiO₆ octahedron, angles 78 to 100°]", "Sb": "6 O (3 at 1.97 and 3 at 2.02 Å) [SbO₆ octahedron, angles 81 to 100°]", "O1": "1 Sb at 1.97 Å, 2 Ni at 2.01 and 2.03 Å and 1 Mg at 2.16 Å", "O2": "2 Ni at 1.98 and 2.08 Å, 1 Sb at 2.02 Å and 1 Mg at 2.03 Å"}, "shortest_distances_of_other_pairs_Å": {"Ni–Sb": 2.76, "Mg–Ni": 2.8, "Mg–Sb": 3.67, "Ni–Ni": 3.69}, "lowest_mixture_of_other_formulas": [{"formula": "MgSb2O6", "space_group": "P4_2/mnm", "share_of_atoms": 0.45, "formation_energy_eV_per_atom": -2.053, "structure_is_from": "the Materials Project"}, {"formula": "Ni7O8", "space_group": "Fm-3m", "share_of_atoms": 0.348, "formation_energy_eV_per_atom": -1.166, "structure_is_from": "our own calculations"}, {"formula": "Mg4Ni3O8", "space_group": "I4/mmm", "share_of_atoms": 0.188, "formation_energy_eV_per_atom": -2.152, "structure_is_from": "our own calculations"}, {"formula": "O2", "share_of_atoms": 0.014}], "energy_above_that_mixture_meV_per_atom": 31}, "structure": {"cell": {"a": 5.081, "c": 13.834}, "sites": [["Mg", "3a", 0, 0, 0], ["Ni", "3a", 0, 0, 0.2021], ["Ni", "3a", 0, 0, 0.7067], ["Sb", "3a", 0, 0, 0.5074], ["O", "9b", 0.0045, 0.3096, 0.1082], ["O", "9b", 0.0423, 0.6805, 0.2708]], "relaxed_in": "r²SCAN+U (U = 2.4 eV on Ni)", "before_relaxation": {"source": "a calculated one from the Alexandria database", "space_group": "R3", "cell": {"a": 5.146, "c": 13.989}, "sites": [["Mg", "3a", 0, 0, 0], ["Ni", "3a", 0, 0, 0.203], ["Ni", "3a", 0, 0, 0.7077], ["Sb", "3a", 0, 0, 0.5077], ["O", "9b", 0.0055, 0.3094, 0.1081], ["O", "9b", 0.0422, 0.6791, 0.2711]]}}, "notes_on_the_results": {"notes": ["Through its 6 O, Mg shares a face with 1 Ni, edges with 3 Ni, and corners with 3 Ni and 6 Sb. Through its 6 O, Ni1 shares a face with 1 Mg, edges with 3 Sb, and corners with 3 Mg and 6 Ni (Ni–O–Ni 132 to 137°). Through its 6 O, Ni2 shares a face with 1 Sb, edges with 3 Mg, and corners with 6 Ni (Ni–O–Ni 132 to 137°) and 3 Sb. Through its 6 O, Sb shares a face with 1 Ni, edges with 3 Ni, and corners with 6 Mg and 3 Ni.", "The relaxed crystal is itself among the listed phases, one from Alexandria.", "The magnetic order is undecided, since the lowest states are too close to rank with confidence.", "The Ni ions lie on a symmetry axis and, by a rough count from the net moment, may have their d level partly filled, and no run started from a Jahn–Teller distortion that alternates from ion to ion. So r²SCAN+U could have missed a gap that needs such a distortion, or an order of the orbitals or charges.", "Occupations of the d shells' natural orbitals, out of 1 for each spin, with U = 2.4 eV on Ni: Ni1, majority 1.00 × 3, 0.91 × 2 and minority 1.00 × 3, 0.20 × 2; Ni2, majority 1.00 × 2, 0.99, 0.94 × 2 and minority 1.00 × 3, 0.17 × 2.", "The electrons with a U may settle in several states, and this is the lowest that a search found in this cell.", "It has no gap, as the valence and conduction bands overlap, by at least 0.67 eV.", "With spin–orbit coupling it has no gap, as the valence and conduction bands, of both spins together, overlap by at least 0.66 eV. Without it there is none, as they overlap by at least 0.67 eV. The two overlaps come from different k-points, so a change in them needn't all be the coupling's.", "The crystal comes out as a metal with its U, which suits insulators: a U favours moments, and an order of charges or orbitals that would open a gap can be missed."]}, "run_times": {"relaxation_and_ground_state": ["The learned potential PET-OMat, first guess at the structure, which DFT may not use (10 atoms): 9 s on 4 vCPUs (AMD EPYC).", "r²SCAN+U single point, 9 runs (10 atoms): from 10 s (4×4×4 k-mesh, spin-polarised, light settings) to 29 s (392 k-points, spin-polarised, light settings) on 4 vCPUs (AMD EPYC), summing to 2.6 min.", "r²SCAN+U single point, 13 runs (spin-polarised): from 10 s (10 atoms, 8×8×8 k-mesh, light settings) to 2.8 min (40 atoms, 128 k-points, light settings) on 16 vCPUs (AMD EPYC), summing to 9.7 min.", "r²SCAN+U search for the lowest filling of the orbitals, 3 runs (spin-polarised, light settings): from 10 s (10 atoms, 3×3×3 k-mesh) to 66 s (20 atoms, 18 k-points) on 4 vCPUs (AMD EPYC), summing to 88 s.", "r²SCAN+U relaxation, 5 runs (spin-polarised): from 20 s (10 atoms, 432 k-points, 6 steps) to 2.3 min (20 atoms, 192 k-points, 13 steps) on 16 vCPUs (AMD EPYC), summing to 5.7 min.", "r²SCAN+U single point with band energies, 5 runs (10 atoms, 10×10×10 k-mesh, spin-polarised): from 22 s (bands at 22 k-points) to 44 s (bands at 671 k-points) on 16 vCPUs (AMD EPYC), summing to 3.0 min.", "r²SCAN+U single point with density of states (10 atoms, 6×6×6 k-mesh, 12×12×12 k-mesh for the density of states, spin-polarised): 28 s on 16 vCPUs (AMD EPYC).", "r²SCAN+U+SOC single point with density of states (10 atoms, 6×6×6 k-mesh, 12×12×12 k-mesh for the density of states): 3.4 min on 16 vCPUs (AMD EPYC).", "r²SCAN+U+SOC single point with band energies (10 atoms, 6×6×6 k-mesh, bands at 16 k-points): 2.1 min on 16 vCPUs (Intel Xeon).", "Together these used 6.8 vCPU-hours."]}}